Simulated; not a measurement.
{"material": "W(110) on Ca-ended CaTiO₃(010) (orthorhombic perovskite structure)", "family": "metal films on oxides and halides", "design": {"metal": "W(110)", "substrate": "CaTiO3(010):Ca"}, "interface": "W(110) on Ca-ended CaTiO₃(010) (orthorhombic perovskite structure)", "metal_structure": "bcc", "model": "A clean film on a clean face, at 0 K. It is strained to a common cell with at least six of its atoms to a layer, and never to a smaller one or a multiple of that, even where the two lattices match, so it usually meets the face at many different sites. The work of adhesion is the work to part them, or twice the metal's surface energy if that is less. The contact angle follows from it by the Young–Dupré equation.", "method": "r²SCAN+rVV10 with PAW at 450 eV, in the DFT code. The learned potential PET-MAD searched for the face's reconstruction and the film's placing, and DFT relaxed the lowest that it found, with the ceramic's lower half held and the film's outer layers rigid. There is no dipole correction. Each material's crystal and surface energy, and an insulator's band edges, were calculated once beforehand, and aren't among this design's timed runs.", "check_against_measurements": {"summary": "The work of adhesion was compared with published wetting, mostly read at second hand (Harding 1970, Ogino 1973, Li 1992, Gladkikh 2015, and others). Nearly all is of liquid drops, whose works were divided by 0.78, the median ratio of the liquids' measured tensions to the calculated surface energies. On 46 pairs, changes were 0.73 J/m² off, against 0.84 for predicting none, but changes of substrate alone were no better than predicting none, and Fe, Co and Ni on silica came out about 1 J/m² too low. So the least change is supported only for a change of metal. A single contact angle, fitted to all pairs, does better, at 0.60. Pairs that reacted in the laboratory were left out, though some are allowed here, such as Ti on MgO. The angle was not scored, and the height and the barrier are unchecked. Three pairs that were found later, on Y₂O₃ and BaTiO₃, were missed by 0.4 to 0.6 J/m², and leave those figures nearly as they are. Only 16 of the listed crystals were compared, so the rest are unchecked, as are films of Sb, Bi and compounds.", "properties": {"work of adhesion": {"bar": "missed, with an error in a change of 0.73 J/m² where at most 0.45 was allowed, and 73% of signs right where 80% were needed", "least_change_taken_as_resolved": "0.8 J/m²"}}, "failed": {"a work of adhesion's change between two substrates": "an error in a change of 0.68 J/m², against a bar of 0.45 and 0.60 for predicting no change"}}, "warnings": ["This face's ending names its highest atoms, or an ionic crystal's highest cation, which needn't make up its whole outer plane.", "A barrier below about 1 eV may be no barrier at all, since r²SCAN's Fermi level stops near its own conduction edge, which lies up to 0.8 eV below HSE06's.", "There is no Hubbard U, and no spin unless the metal is a magnet, so electrons that pass to the oxide's cations are poorly described."], "work_of_adhesion_J_per_m2": 1.56, "work_to_part_J_per_m2": 1.56, "work_to_part_before_sides_relax_J_per_m2": 2.69, "work_to_part_by_PET_MAD_J_per_m2": 1.14, "given_back_as_sides_relax_J_per_m2": {"film": 0.59, "ceramic": 0.54}, "contact_angle_degrees": 127, "metal_surface_energy_J_per_m2": 3.91, "ceramic_surface_energy_mean_of_both_faces_J_per_m2": 1.47, "first_layer_above_highest_ceramic_atom_angstrom": 2.21, "first_layer_to_nearest_ceramic_atom": {"W–Ca": {"least_angstrom": 2.92, "mean_angstrom": 3.14, "film_atoms": 8, "film_atoms_near_the_least": 6, "near_means_within_angstrom": 0.35}, "W–O": {"least_angstrom": 1.97, "mean_angstrom": 2.77, "film_atoms": 8, "film_atoms_near_the_least": 3, "near_means_within_angstrom": 0.35}, "W–Ti": {"least_angstrom": 4.02, "mean_angstrom": 4.58, "film_atoms": 8, "film_atoms_near_the_least": 4, "near_means_within_angstrom": 0.35}}, "in_the_top_angstrom_of_a_cell_of_the_bare_face": "2 O and 2 Ca", "area_angstrom2": 58.2, "film_principal_strains": [0.0645, -0.0336], "angle_as_laid_between_film_shortest_in_plane_bond_and_face_shortest_repeat_degrees": 14.2, "k_mesh": [5, 3, 1], "electron_barrier_with_HSE06_edges_eV": 0.27, "ceramic_HSE06_gap_on_its_mesh_eV": 3.94, "barrier_range_over_the_middle_atoms_eV": 0.78, "barrier_definition": "The bulk's HSE06 conduction edge, lined up on the electrostatic potential at the slab's middle atoms, less the slab's r²SCAN+rVV10 Fermi level. The range is the span of those atoms' line-ups. That span is between single sites of a thin, relaxed slab, and isn't the mean's error. In 173 test designs the innermost atoms alone moved the mean by at most about 0.25 eV.", "bulk_HSE06_and_r2SCAN_edges_seconds_on_16_CPUs": 83, "crystals": ["CaTiO₃ is indexed in Pnma, with a = 5.435 Å, b = 7.608 Å, c = 5.350 Å, as DFT relaxed it. It started from the Crystallography Open Database's entry 1567488, which PET-MAD relaxed first."], "structure_relaxed_by_PET_MAD": {"cell_angstrom": [[0.0, 5.435, 0.0], [-10.701, 0.0, 0.0], [0.0, 0.0, 33.779]], "elements": ["Ca", "Ca", "Ca", "Ca", "O", "O", "O", "O", "O", "O", "O", "O", "Ti", "Ti", "Ti", "Ti", "O", "O", "O", "O", "Ca", "Ca", "Ca", "Ca", "O", "O", "O", "O", "O", "O", "O", "O", "Ti", "Ti", "Ti", "Ti", "O", "O", "O", "O", "Ca", "Ca", "Ca", "Ca", "O", "O", "O", "O", "O", "O", "O", "O", "Ti", "Ti", "Ti", "Ti", "O", "O", "O", "O", "Ca", "Ca", "Ca", "Ca", "O", "O", "O", "O", "O", "O", "O", "O", "Ti", "Ti", "Ti", "Ti", "O", "O", "O", "O", "W", "W", "W", "W", "W", "W", "W", "W", "W", "W", "W", "W", "W", "W", "W", "W", "W", "W", "W", "W", "W", "W", "W", "W", "W", "W", "W", "W", "W", "W", "W", "W"], "positions_angstrom": [[-2.573, 5.329, 18.903], [-8.074, 5.35, 18.902], [-5.429, 2.574, 18.901], [-0.122, 2.606, 18.872], [-2.433, 2.962, 19.286], [-7.8, 2.298, 19.315], [-0.218, 0.283, 19.12], [-5.564, 0.027, 19.277], [-3.838, 1.217, 17.538], [-9.158, 1.156, 17.285], [-4.187, 3.919, 17.468], [-9.503, 3.898, 17.562], [-2.735, 2.742, 17.171], [-8.063, 2.69, 17.184], [-5.329, 5.438, 17.239], [-10.696, 5.456, 17.269], [-1.515, 4.266, 17.009], [-6.865, 4.238, 17.155], [-1.178, 1.57, 16.954], [-6.479, 1.551, 16.99], [-2.636, 0.21, 15.269], [-8.014, 0.184, 15.275], [-0.03, 2.919, 15.271], [-5.408, 2.928, 15.265], [-3.081, 2.63, 15.315], [-8.356, 2.712, 15.317], [-4.999, 5.33, 15.332], [-10.339, 5.281, 15.279], [-1.13, 1.57, 13.708], [-6.472, 1.575, 13.697], [-1.574, 4.282, 13.688], [-6.908, 4.299, 13.681], [-5.361, -0.01, 13.375], [-10.708, -0.019, 13.397], [-2.667, 2.707, 13.356], [-8.016, 2.708, 13.351], [-4.244, 3.846, 13.117], [-9.586, 3.842, 13.096], [-3.789, 1.127, 13.125], [-9.134, 1.136, 13.145], [-2.721, 5.206, 11.477], [-8.072, 5.206, 11.477], [-5.304, 2.489, 11.477], [-10.655, 2.489, 11.477], [-2.262, 2.82, 11.477], [-7.612, 2.82, 11.477], [-0.414, 0.103, 11.477], [-5.764, 0.103, 11.477], [-3.805, 1.175, 9.913], [-9.155, 1.175, 9.913], [-4.22, 3.892, 9.913], [-9.571, 3.892, 9.913], [-2.66, 2.648, 9.607], [-8.01, 2.648, 9.607], [-5.365, 5.365, 9.607], [-0.014, 5.365, 9.607], [-1.549, 4.309, 9.255], [-6.899, 4.309, 9.255], [-1.126, 1.592, 9.255], [-6.476, 1.592, 9.255], [-2.58, 0.173, 7.539], [-7.931, 0.173, 7.539], [-0.094, 2.89, 7.539], [-5.445, 2.89, 7.539], [-3.112, 2.638, 7.677], [-8.463, 2.638, 7.677], [-4.913, 5.356, 7.677], [-10.263, 5.356, 7.677], [-1.208, 1.426, 6.039], [-6.558, 1.426, 6.039], [-1.466, 4.143, 6.039], [-6.817, 4.143, 6.039], [-5.249, 0.08, 5.876], [-10.6, 0.08, 5.876], [-2.776, 2.798, 5.876], [-8.126, 2.798, 5.876], [-4.183, 3.882, 5.5], [-9.534, 3.882, 5.5], [-3.841, 1.164, 5.5], [-9.192, 1.164, 5.5], [-5.262, 2.627, 21.843], [-5.374, 5.355, 21.244], [-7.986, 4.727, 21.809], [-10.632, 3.835, 21.74], [-13.28, 3.073, 21.259], [-7.992, 2.08, 21.261], [-10.615, 6.554, 21.591], [-13.39, 5.824, 21.827], [-3.961, 1.52, 23.819], [-3.97, 4.238, 23.83], [-6.668, 3.62, 23.82], [-9.338, 2.905, 23.824], [-11.983, 2.178, 23.816], [-6.651, 6.338, 23.814], [-9.327, 5.685, 23.815], [-12.002, 4.875, 23.822], [-5.309, 2.556, 26.044], [-5.309, 5.273, 26.044], [-7.984, 4.594, 26.044], [-10.659, 3.914, 26.044], [-13.334, 3.235, 26.044], [-7.984, 1.876, 26.044], [-10.659, 6.632, 26.044], [-13.334, 5.952, 26.044], [-3.971, 1.537, 28.279], [-3.971, 4.254, 28.279], [-6.646, 3.575, 28.279], [-9.321, 2.896, 28.279], [-11.997, 2.216, 28.279], [-6.646, 6.292, 28.279], [-9.321, 5.613, 28.279], [-11.997, 4.934, 28.279]]}, "structure_relaxed_by_DFT": {"cell_angstrom": [[0.0, 5.435, 0.0], [-10.701, 0.0, 0.0], [0.0, 0.0, 33.779]], "elements": ["Ca", "Ca", "Ca", "Ca", "O", "O", "O", "O", "O", "O", "O", "O", "Ti", "Ti", "Ti", "Ti", "O", "O", "O", "O", "Ca", "Ca", "Ca", "Ca", "O", "O", "O", "O", "O", "O", "O", "O", "Ti", "Ti", "Ti", "Ti", "O", "O", "O", "O", "Ca", "Ca", "Ca", "Ca", "O", "O", "O", "O", "O", "O", "O", "O", "Ti", "Ti", "Ti", "Ti", "O", "O", "O", "O", "Ca", "Ca", "Ca", "Ca", "O", "O", "O", "O", "O", "O", "O", "O", "Ti", "Ti", "Ti", "Ti", "O", "O", "O", "O", "W", "W", "W", "W", "W", "W", "W", "W", "W", "W", "W", "W", "W", "W", "W", "W", "W", "W", "W", "W", "W", "W", "W", "W", "W", "W", "W", "W", "W", "W", "W", "W"], "positions_angstrom": [[-2.558, 5.342, 18.868], [-7.995, 5.386, 18.826], [-5.436, 2.605, 18.853], [-0.115, 2.618, 18.796], [-2.42, 2.97, 19.252], [-7.797, 2.294, 19.3], [-0.194, 0.322, 19.169], [-5.575, -0.006, 19.224], [-3.842, 1.23, 17.529], [-9.175, 1.196, 17.29], [-4.178, 3.923, 17.421], [-9.477, 3.936, 17.562], [-2.721, 2.744, 17.168], [-8.061, 2.71, 17.142], [-5.311, 5.446, 17.226], [-10.672, 5.463, 17.258], [-1.479, 4.254, 17.016], [-6.847, 4.228, 17.088], [-1.185, 1.551, 16.945], [-6.503, 1.538, 16.951], [-2.614, 0.217, 15.269], [-8.0, 0.202, 15.258], [-0.051, 2.93, 15.252], [-5.392, 2.939, 15.261], [-3.068, 2.638, 15.309], [-8.39, 2.717, 15.305], [-4.968, 5.354, 15.318], [-10.329, 5.303, 15.298], [-1.121, 1.575, 13.701], [-6.472, 1.584, 13.7], [-1.566, 4.29, 13.693], [-6.905, 4.303, 13.688], [-5.351, -0.0, 13.387], [-10.702, -0.009, 13.398], [-2.673, 2.715, 13.365], [-8.015, 2.719, 13.356], [-4.242, 3.85, 13.101], [-9.587, 3.85, 13.085], [-3.786, 1.135, 13.106], [-9.132, 1.137, 13.127], [-2.721, 5.206, 11.477], [-8.072, 5.206, 11.477], [-5.304, 2.489, 11.477], [-10.655, 2.489, 11.477], [-2.262, 2.82, 11.477], [-7.612, 2.82, 11.477], [-0.414, 0.103, 11.477], [-5.764, 0.103, 11.477], [-3.805, 1.175, 9.913], [-9.155, 1.175, 9.913], [-4.22, 3.892, 9.913], [-9.571, 3.892, 9.913], [-2.66, 2.648, 9.607], [-8.01, 2.648, 9.607], [-5.365, 5.365, 9.607], [-0.014, 5.365, 9.607], [-1.549, 4.309, 9.255], [-6.899, 4.309, 9.255], [-1.126, 1.592, 9.255], [-6.476, 1.592, 9.255], [-2.58, 0.173, 7.539], [-7.931, 0.173, 7.539], [-0.094, 2.89, 7.539], [-5.445, 2.89, 7.539], [-3.112, 2.638, 7.677], [-8.463, 2.638, 7.677], [-4.913, 5.356, 7.677], [-10.263, 5.356, 7.677], [-1.208, 1.426, 6.039], [-6.558, 1.426, 6.039], [-1.466, 4.143, 6.039], [-6.817, 4.143, 6.039], [-5.249, 0.08, 5.876], [-10.6, 0.08, 5.876], [-2.776, 2.798, 5.876], [-8.126, 2.798, 5.876], [-4.183, 3.882, 5.5], [-9.534, 3.882, 5.5], [-3.841, 1.164, 5.5], [-9.192, 1.164, 5.5], [-5.266, 2.589, 21.765], [-5.384, 5.337, 21.245], [-8.014, 4.697, 21.726], [-10.669, 3.836, 21.658], [-13.291, 3.076, 21.246], [-7.999, 2.042, 21.247], [-10.628, 6.513, 21.476], [-13.4, 5.836, 21.754], [-3.978, 1.51, 23.732], [-3.996, 4.23, 23.768], [-6.688, 3.604, 23.726], [-9.359, 2.88, 23.724], [-12.005, 2.164, 23.735], [-6.668, 6.32, 23.749], [-9.344, 5.664, 23.719], [-12.01, 4.857, 23.729], [-5.329, 2.544, 25.95], [-5.329, 5.261, 25.95], [-8.004, 4.582, 25.95], [-10.68, 3.902, 25.95], [-13.355, 3.223, 25.95], [-8.004, 1.864, 25.95], [-10.68, 6.62, 25.95], [-13.355, 5.94, 25.95], [-3.991, 1.525, 28.185], [-3.991, 4.242, 28.185], [-6.667, 3.563, 28.185], [-9.342, 2.883, 28.185], [-12.017, 2.204, 28.185], [-6.667, 6.28, 28.185], [-9.342, 5.601, 28.185], [-12.017, 4.921, 28.185]]}, "run_times": ["search of a film's placings with PET-MAD (112 atoms): 75 s on 16 vCPUs (Intel Xeon).", "r²SCAN+rVV10 relaxation of a slab, 5 runs (32 to 112 atoms): 34 to 589 s each on 16 vCPUs (AMD EPYC, Intel Xeon).", "r²SCAN+rVV10 levels of a slab (112 atoms): 79 s on 16 vCPUs (AMD EPYC)."]}